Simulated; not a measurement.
{"formula": "Cs2Ga2Sb2O7", "space_group": "P-3m1", "property": "Bader charges", "method": {"name": "r²SCAN, with Bader's analysis of the density", "program": "our DFT code", "known_error": "In our tests on over 100 crystals, our DFT code's and VASP's mean charges of an element differed by 0.01 e in the median, and by about 0.3 e at most, in perchlorates, where our DFT code's match a calculation with all the electrons."}, "notes": ["Sites are numbered by element in the order of the structure's list, and are given only where an element's atoms differ by 0.05 e or more.", "A Bader charge is not an oxidation state: in a salt it's usually smaller, and in an alloy it also counts how the atoms share the space.", "Our own script averages the atoms' charges, and gives any maximum of the density on a bond between two like atoms of a non-metal or metalloid to those atoms.", "The values leave out spin–orbit coupling.", "The remaining notes are on the crystal's structure and ground state.", "The gap in r²SCAN is typically 20 to 30% too narrow, by our tests."], "structure": {"cell": {"a": 5.815, "c": 9.099}, "sites": [["Cs", "2d", "1/3", "2/3", 0.4043], ["Ga", "2c", 0, 0, 0.1958], ["Sb", "2d", "1/3", "2/3", 0.8468], ["O", "1a", 0, 0, 0], ["O", "6i", 0.1711, 0.8289, 0.7281]], "relaxed_in": "r²SCAN", "starting_structure": "a calculated one, made by putting other elements into a structure from the Materials Project or the Crystallography Open Database and relaxing it with the learned potential PET-OMat"}, "values": {"mean_charges_e": {"Cs": 0.87, "Ga": 1.96, "Sb": 1.84, "O": -1.33}, "charges_of_unlike_sites_e": {"O1": -1.39, "O2": -1.32}, "mean_basin_volumes_Å3": {"Cs": 33.9, "Ga": 9.2, "Sb": 27.8, "O": 17.3}}, "ground_state": {"method": "r²SCAN", "program": "our DFT code", "energy_above_hull_meV_per_atom": 0, "magnetic_order": "none"}, "run_times": {"this_property": ["Our DFT code, r²SCAN single point with Bader charges (13 atoms, 196 k-points): 27 s on 4 vCPUs (Intel Xeon)."]}}